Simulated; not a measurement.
{"formula": "Cs2RbInAs2", "space_group": "Ibam", "property": "effective masses", "method": {"name": "r²SCAN+rVV10 without spin–orbit coupling or phonons, as the bare bands' conductivity masses, averaged over each edge's carriers at 300 K", "program": "The DFT code and BoltzTraP2 26.3.1", "known_error": "In our tests against HSE06 with spin–orbit coupling, r²SCAN's mean masses were 8% off for the electrons of 12 semiconductors and 13% off for the holes of nine, which were mostly too light."}, "notes": ["A carrier's mass is the harmonic mean over directions.", "The distance to the next band is the least at one k-point, among the states within 0.1 eV of the edge.", "Coordinates of k are in the reciprocal axes of the conventional cell."], "caution": "The crystal's structure or ground state is in some doubt; see the notes after the results.", "structure": {"cell": {"a": 7.954, "b": 15.936, "c": 7.111}, "sites": [["Cs", "8j", 0.235, 0.3235, 0], ["Rb", "4a", 0, 0, 0.25], ["In", "4b", 0.5, 0, 0.25], ["As", "8j", 0.1836, 0.593, 0]], "relaxed_in": "r²SCAN+rVV10", "starting_structure": "a calculated one from the Alexandria database"}, "values": {"electron_mass_mₑ": 0.19, "electron_masses_by_direction_mₑ": {"along a": 0.17, "along c": 0.19, "along b": 0.23}, "electron_density_of_states_mass_mₑ": 0.18, "effective_density_of_conduction_states_at_300_K_per_cm3": 2e+18, "conduction_bottom_at": "Γ", "distance_to_the_next_conduction_band_eV": 0.69, "hole_mass_mₑ": 1.4, "hole_masses_by_direction_mₑ": {"along a": 0.83, "along c": 1.3, "along b": 3.8}, "hole_density_of_states_mass_mₑ": 2.2, "effective_density_of_valence_states_at_300_K_per_cm3": 8.2e+19, "valence_top_at": "near k = (0, 0.36, 0)", "distance_to_the_next_valence_band_eV": 0.03}, "ground_state": {"method": "r²SCAN+rVV10", "program": "dft", "energy_above_hull_meV_per_atom": 0, "magnetic_order": "none"}, "notes_on_the_results": {"notes": ["The remaining notes are on the crystal's structure and ground state.", "At its size, the gap in r²SCAN+rVV10 is typically 20 to 40% too narrow, by our tests, and can be under half the real one."]}, "run_times": {"this_property": ["r²SCAN+rVV10 single point with band energies, 6 runs (12 atoms, 48 k-points): from 14 s (bands at 255 k-points) to 39 s (bands at 167 k-points) on 16 vCPUs, summing to 2.7 min.", "r²SCAN+rVV10 single point with band energies (12 atoms, 48 k-points, bands at 1 k-point): 17 s on 4 vCPUs (Intel Xeon).", "BoltzTraP2, band interpolation and Boltzmann transport (12 atoms, 5 bands, 525 irreducible k-points): 11 s on 4 vCPUs (AMD EPYC).", "Together these used 45 vCPU-minutes."]}}